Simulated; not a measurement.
{"formula": "KAgCu2Cl4", "space_group": "I222", "property": "relaxed structure and formation energy", "method": {"name": "r²SCAN+rVV10", "program": "dft"}, "notes": ["A learned potential took the relaxation's first steps, and DFT finished it. No distortion of lower symmetry was looked for, except any that an order of spins or orbitals brings, so the crystal may be unstable against one.", "The hull is built from a list of measured and predicted phases of these elements, in the same method. Most of those were relaxed by a learned potential and then loosely by DFT, which in a few left the potential's cell as it was.", "In our tests the cohesive energies of 22 transition metals missed by 0.4 eV per atom on average, and a compound carries its elements' errors in proportion.", "The formation energy is relative to bcc K, fcc Ag, fcc Cu and Cl₂ molecules.", "Our list of phases has no other structure of this formula, so none was compared.", "r²SCAN binds monovalent Cu in halides too weakly against divalent Cu and the metal, by 0.3 to 0.5 eV for each Cu atom in our tests against measurement. So it makes the real CuCl, CuBr and CuI unstable, and halides with less Cu too stable.", "r²SCAN+rVV10 puts Cu's and Ag's filled d levels too high, so such a compound's gap is typically 1 to 2 eV too narrow, and can close."], "values": {"formation_energy_eV_per_atom": -1.028, "energy_above_hull_meV_per_atom": 33, "cohesive_energy_eV_per_atom": 3.23, "band_gap_eV": 1.96, "gap_is_direct": false, "least_direct_gap_eV": 2.72, "density_g_per_cm3": 3.7, "volume_Å3_per_atom": 23.32, "magnetic_order": "none", "dimensions_of_bonding": 3, "is_polar": false, "nearest_neighbours_Å": {"Cu–Cl": 2.14, "Ag–Cl": 2.61, "K–Cl": 3.19}, "neighbours": {"K": "8 Cl (4 at 3.19 and 4 at 3.20 Å)", "Ag": "4 Cl at 2.61 Å [AgCl₄ tetrahedron, angles 99 to 117°]", "Cu": "4 Cl (2 at 2.14 and 2 at 3.07 Å, the nearest two 172° apart) and 1 Cu at 2.58 Å [CuCl₄, all to one side, with angles of 85, 92, 140 and 172°; 2 more Cl at 3.47 Å]", "Cl": "2 Cu at 2.14 and 3.07 Å, 1 Ag at 2.61 Å and 2 K at 3.19 and 3.20 Å"}, "shortest_distances_of_other_pairs_Å": {"Ag–Cu": 3.58, "K–Ag": 3.79, "K–Cu": 3.9}, "lowest_mixture_of_other_formulas": [{"formula": "K2Cu2Cl5", "space_group": "Ima2", "share_of_atoms": 0.562, "formation_energy_eV_per_atom": -1.447, "structure_is_from": "Alexandria"}, {"formula": "AgCl", "space_group": "Fm-3m", "share_of_atoms": 0.25, "formation_energy_eV_per_atom": -0.673, "structure_is_from": "the Materials Project"}, {"formula": "Cu3Cl4", "space_group": "I-42m", "share_of_atoms": 0.109, "formation_energy_eV_per_atom": -0.725, "structure_is_from": "OQMD"}, {"formula": "Cu", "share_of_atoms": 0.078}], "energy_above_that_mixture_meV_per_atom": 33}, "structure": {"cell": {"a": 6.685, "b": 7.366, "c": 7.576}, "sites": [["K", "2a", 0, 0, 0], ["Ag", "2c", 0, 0, 0.5], ["Cu", "4j", 0, 0.5, 0.1702], ["Cl", "8k", 0.2456, 0.3152, 0.8097]], "relaxed_in": "r²SCAN+rVV10", "before_relaxation": {"source": "a calculated one from the Alexandria database", "space_group": "I222", "cell": {"a": 6.785, "b": 7.741, "c": 8.1}, "sites": [["K", "2a", 0, 0, 0], ["Ag", "2c", 0, 0, 0.5], ["Cu", "4j", 0, 0.5, 0.1645], ["Cl", "8k", 0.2461, 0.3281, 0.8152]]}}, "notes_on_the_results": {"notes": ["Through its 4 Cl, Ag shares corners with 8 Cu. Through its 4 Cl, Cu shares corners with 4 Ag and 4 Cu (Cu–Cl–Cu 159°). That count leaves out K.", "The relaxed crystal is itself among the listed phases, one from Alexandria.", "No moments survive from a start with parallel spins.", "The band gap is indirect, from the zone-boundary point k = (0, 0, 1) to Γ. The least direct gap lies at Γ. Here k is in the reciprocal axes of the conventional cell."], "on_the_method": {"known_error": "On compounds with a large volume per atom in our tests, it missed measured formation enthalpies by 0.06 eV per atom and volumes by 1.7% on average. Its competing phases and elements may have used any of our builds. Put on one zero, their energies agreed within 0.13 meV per atom in nine of ten, but about one magnetic run in fifty ended in another state."}}, "run_times": {"relaxation_and_ground_state": ["The learned potential PET-MAD, first guess at the structure, which DFT may not use (8 atoms): 10 s on 4 vCPUs (AMD EPYC).", "r²SCAN+rVV10 single point, 2 runs (8 atoms): 21 s (45 k-points, spin-polarised) and 21 s (6×6×6 k-mesh) on 4 vCPUs (Intel Xeon).", "r²SCAN+rVV10 relaxation (8 atoms, 45 k-points, 6 steps): 17 s on 4 vCPUs (Intel Xeon).", "r²SCAN+rVV10 single point with band energies, 2 runs (8 atoms, 45 k-points): 11 s (bands at 8 k-points) and 24 s (bands at 70 k-points) on 4 vCPUs (Intel Xeon).", "Together these used 6.9 vCPU-minutes."]}}